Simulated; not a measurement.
{"formula": "Sr4Fe4O11", "space_group": "Cmmm", "property": "magnetic ground state among collinear orders", "method": {"name": "r²SCAN+U (U = 2.5 eV on Fe)", "program": "dft", "known_error": "On oxides and halides with a U in our tests, it told rightly whether a magnet has a net moment or is an antiferromagnet in 158 of 184, missed measured ordered moments by 0.3 μB on average, and gave an order to 10 of 11 that really have none."}, "notes": ["The moments are spins alone, and a site's is that within a sphere whose radius is about 0.4 of its atom's shortest bond.", "A label such as Fe1 counts that element's sites, in the structure's order.", "In our tests on oxides, the gap in r²SCAN with a U missed measured ones by 0.5 eV on average, and was about as often too wide as too narrow."], "caution": "Some of these results are doubtful; see the notes after them.", "structure": {"cell": {"a": 7.689, "b": 10.996, "c": 5.48}, "sites": [["Sr", "2a", 0, 0, 0], ["Sr", "2b", 0.5, 0, 0], ["Sr", "4j", 0, 0.2589, 0.5], ["Fe", "4e", 0.25, 0.25, 0], ["Fe", "4h", 0.2529, 0, 0.5], ["O", "2c", 0.5, 0, 0.5], ["O", "4i", 0, 0.271, 0], ["O", "16r", 0.2237, 0.1196, 0.2628]], "relaxed_in": "r²SCAN+U (U = 2.5 eV on Fe)", "starting_structure": "a measured one from the Crystallography Open Database"}, "values": {"magnetic_order": "antiferromagnetic", "kind_of_order_is_decided_in_this_method": true, "net_moment_μB_per_formula_unit": 0.0, "site_moments_μB": {"Fe1": [3.84, -3.84], "Fe2": [3.29, -3.29], "O3": [0.12, -0.12]}, "list_of_orders": [{"order": "the ground state's order (spins opposed in all of the Fe2–Fe2 pairs at 3.82 Å, all of the Fe1–Fe1 pairs at 3.86 Å, none of the Fe1–Fe2 pairs at 3.88 Å and none of the Fe1–Fe1 pairs at 5.48 Å)", "energy_meV_per_magnetic_atom": -114}, {"order": "spins opposed in all of the Fe2–Fe2 pairs at 3.82 Å, all of the Fe1–Fe1 pairs at 3.86 Å, half of the Fe1–Fe2 pairs at 3.88 Å and none of the Fe1–Fe1 pairs at 5.48 Å", "energy_meV_per_magnetic_atom": -94}, {"order": "spins opposed in all of the Fe2–Fe2 pairs at 3.82 Å, all of the Fe1–Fe1 pairs at 3.86 Å, half of the Fe1–Fe2 pairs at 3.88 Å and all of the Fe1–Fe1 pairs at 5.48 Å", "energy_meV_per_magnetic_atom": -93}, {"order": "spins opposed in all of the Fe2–Fe2 pairs at 3.82 Å, all of the Fe1–Fe1 pairs at 3.86 Å, all of the Fe1–Fe2 pairs at 3.88 Å and none of the Fe1–Fe1 pairs at 5.48 Å", "energy_meV_per_magnetic_atom": -10.1}, {"order": "parallel spins", "energy_meV_per_magnetic_atom": 0}]}, "measured": ["The measured magnetic order is antiferromagnetic, with only the Fe³⁺ sites ordered, at 4 K, by Mössbauer spectroscopy, on a powder (Adler et al., arXiv:cond-mat/0512510, 2005).", "The measured ordered moment of its Fe atoms is 3.55 μB, the largest, as the other Fe site stays paramagnetic (quoted by Reehuis et al., arXiv:1207.0921, 2012).", "A real order can be non-collinear, or repeat over a longer distance than any of the few arrangements that are calculated.", "An ordered moment that is measured by neutrons includes the orbital part, and in an antiferromagnet is lowered by zero-point fluctuations of the spins, while a calculated one is the spin within a sphere."], "ground_state": {"method": "r²SCAN+U", "program": "dft", "energy_above_hull_meV_per_atom": 0}, "notes_on_the_results": {"notes": ["By their coarse meshes of k-points, the list's energies can be several meV off.", "Spins are opposed in all of the Fe2–Fe2 pairs at 3.80 Å and in all of the Fe1–Fe1 pairs at 3.84 Å. The spins form alternating (100) layers, 3.8 Å apart. The pairs that O bridges at over 140° are Fe–O–Fe at 3.80 Å (180°) and 3.84 Å (166°), all opposed; and Fe–O–Fe at 3.88 Å (167°), all parallel.", "This is the lowest state found from 17 collinear starts. The list's distances and energies, per Fe, are from rougher runs with fewer k-points, on the structure relaxed from parallel spins. With the two compared states relaxed and with the full k-points, this state lies 119 meV per Fe below parallel spins. The list leaves out further states, from −69 up. In the list, the state at 0 is a metal.", "The electrons with a U may settle in several states, and this is the lowest that a search found in this cell."]}}